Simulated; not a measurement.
{"formula": "SrCaPdZn", "space_group": "R3m", "property": "Bader charges", "method": {"name": "r²SCAN+rVV10, with Bader's analysis of the density", "program": "our DFT code", "known_error": "In our tests on over 100 crystals, our DFT code's and VASP's mean charges of an element differed by 0.01 e in the median, and by about 0.3 e at most, in perchlorates, where our DFT code's match a calculation with all the electrons."}, "notes": ["A Bader charge is not an oxidation state: in a salt it's usually smaller, and in an alloy it also counts how the atoms share the space.", "Our own script averages the atoms' charges, and gives any maximum of the density on a bond between two like atoms of a non-metal or metalloid to those atoms.", "Electrons between the atoms, as in an electride, count as an atom's unless the density has a maximum there."], "values": {"mean_charges_e": {"Sr": 1.1, "Ca": 0.88, "Pd": -1.56, "Zn": -0.42}, "mean_basin_volumes_Å3": {"Sr": 30.2, "Ca": 31.3, "Pd": 35.5, "Zn": 24.7}}, "structure": {"cell": {"a": 4.348, "c": 22.317}, "sites": [["Sr", "3a", 0, 0, 0], ["Ca", "3a", 0, 0, 0.1748], ["Pd", "3a", 0, 0, 0.4265], ["Zn", "3a", 0, 0, 0.7606]], "relaxed_in": "r²SCAN+rVV10", "starting_structure": "a calculated one from the Alexandria database"}, "ground_state": {"method": "r²SCAN+rVV10", "program": "our DFT code", "energy_above_hull_meV_per_atom": 32, "magnetic_order": "none"}, "run_times": {"this_property": ["Our DFT code, r²SCAN+rVV10 single point with Bader charges (4 atoms, 2,025 k-points): 35 s on 4 vCPUs (AMD EPYC)."]}}